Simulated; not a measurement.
{"formula": "RbGa3Br8", "space_group": "C2/m", "property": "orbital make-up of the electronic states", "method": {"name": "r²SCAN+rVV10, with Löwdin's projections of the states", "program": "our DFT code", "known_error": "In our tests on 61 crystals, our DFT code and VASP agreed within 0.05 eV on a centre and 1 point on a share nine times in ten, but another choice of orbitals often changes a share by 10 to 60% of itself, and typically moves a centre by 0.1 eV, or by 0.3 for an early metal's d and 0.7 for a metal's p."}, "notes": ["Our DFT code projects the states on free atoms' orbitals, made orthogonal by Löwdin's method, and our own script averages over energy, so counts and shares are approximate.", "A shell's centre is the mean energy of the middle 80% of its filled states, over all its element's atoms, and its marks are the means around their 10% and 90% points. Its count includes its share of the bonds, so a formally empty shell has one too.", "Energies are from the valence-band top, and states are counted down to −17 eV. A shell may have gaps between its marks, so its centre is a mean and needn't be a level. Weight in a distant band can pull a mark far out, and the centre too.", "The shares of the highest filled and the lowest empty state are means over any states that are degenerate with them. Those within 0.3 eV can differ, since a flatter band nearby can outweigh that state.", "The rest of the states lies in shells that aren't named, such as most elements' outer s, or in no orbital, as between the atoms. Most metals' empty p shells aren't projected on, so their neighbours' counts and shares take in part of that weight.", "These states are calculated without spin–orbit coupling, which would split Br 4p and Rb 4p.", "The remaining notes are on the crystal's structure and ground state.", "The gap of a halide in r²SCAN+rVV10 is typically 25 to 35% too narrow, by our tests."], "structure": {"cell": {"a": 10.586, "b": 7.571, "c": 10.539, "beta": 94.78}, "sites": [["Rb", "2a", 0, 0, 0], ["Ga", "2c", 0, 0, 0.5], ["Ga", "4i", 0.4247, 0, 0.7362], ["Br", "4i", 0.2972, 0, 0.5457], ["Br", "4i", 0.3248, 0, 0.9257], ["Br", "8j", 0.0569, 0.2506, 0.738]], "relaxed_in": "r²SCAN+rVV10", "starting_structure": "a calculated one from the Alexandria database"}, "values": {"filled_shells": {"Rb 4p": {"electrons_per_atom": 6.0, "centre_eV": -9.74, "lower_mark_eV": -9.8, "upper_mark_eV": -9.7}, "Ga 4s": {"electrons_per_atom": 1.3, "centre_eV": -4.74, "lower_mark_eV": -11.8, "upper_mark_eV": -0.2}, "Ga 4p": {"electrons_per_atom": 1.3, "centre_eV": null, "lower_mark_eV": null, "upper_mark_eV": -1.9}, "Br 4p": {"electrons_per_atom": 5.3, "centre_eV": -1.79, "lower_mark_eV": -3.9, "upper_mark_eV": -0.8}}, "shares_within_0.3_eV_of_the_valence_band_top_percent": {"Br 4p": 66, "Ga 4s": 31, "Ga 4p": 1, "the rest": 1}, "shares_within_0.3_eV_of_the_conduction_band_bottom_percent": {"Ga 4s": 34, "Br 4p": 31, "Ga 4p": 24, "the rest": 11}, "shares_of_the_highest_filled_state_percent": {"Br 4p": 69, "Ga 4s": 29, "Ga 4p": 1, "the rest": 1}, "shares_of_the_lowest_empty_state_percent": {"Ga 4s": 35, "Br 4p": 30, "Ga 4p": 21, "the rest": 15}}, "ground_state": {"method": "r²SCAN+rVV10", "program": "our DFT code", "energy_above_hull_meV_per_atom": 48, "magnetic_order": "none"}, "notes_on_the_results": {"notes": ["Part of Ga 4p lies far down, among the s bands, which pull its lower mark down to −14.4 eV, and can pull its centre too, which comes out at −5.88 eV, so neither is given as a value.", "The highest energy at which Rb 4p holds most of the states is −9.70 eV, and the next band begins 3.65 eV above that."]}, "run_times": {"this_property": ["Our DFT code, r²SCAN+rVV10 single point with density of states (12 atoms, 48 k-points, 486-point k-mesh for the density of states): 40 s on 16 vCPUs (Intel Xeon)."]}}